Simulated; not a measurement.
{"material": "amorphous La₀.₇Er₀.₃O₁.₅ on InGaAs₂", "family": "amorphous insulators on silicon, germanium and other cubic channels", "design": {"channel": "InGaAs2", "host": "La", "guest": "Er", "share": 0.3, "nitrogen": 0}, "what": "one cell of amorphous La₀.₇Er₀.₃O₁.₅", "formula": "Er11La25O54", "method": "Quenched from the melt with the learned potential PET-MAD, which also gave the vibrations, and relaxed with its cell in r²SCAN (our DFT code). The gap with vibrations is from one snapshot, so its difference from the gap at rest is noisy. A gap is at Γ. It passes over one filled level for every 20 anions, and up to as many empty ones that are spread over fewer than ten atoms. The optical permittivity is from r²SCAN in VASP.", "check_against_measurements": {"summary": "This method failed its check, against internal photoemission from one group on 12 channels and photoemission from seven groups on silicon. Between channels, a change in the insulator's conduction edge over the channel's valence edge was 0.68 eV off (root mean square), where 0.5 was allowed and predicting no change gives 0.70. A change of insulator was 0.69 eV off for electrons, against 0.64, and 0.87 for holes, against 0.92. Without silica, both were about twice as far off as predicting no change. Against internal photoemission, the conduction edges of insulators other than silica lay 0.5 eV too low on silicon, on average, and 0.5 eV too high on germanium. Barriers for holes were 0.7 eV too high on average, and Al₂O₃'s and HfO₂'s on silicon 0.9 to 2.3 eV too high. Nine of the alloy channels weren't compared, SiGe among them. The channel's gap, which the barrier for electrons subtracts, is unchecked, as are the density, the permittivity and the bonds.", "properties": {}}, "known_limit": "Where our DFT code holds a lanthanide's 4f shell in the core, it uses pslibrary's PAW files with an added f projector. That projector was set by agreement with VASP, so a repeat in VASP isn't wholly independent.", "caveats": ["The learned potential treated Er as Y. DFT has Er with its 4f shell in the core, so the edges leave out any 4f levels.", "By our own rule, a cell is partly crystallised if its cations' strongest Bragg peak is over half a perfect crystal's. Glassy ones have 0.15 to 0.4 of it, and some lie between.", "The hybrid's gaps of these glasses can miss those of real films by about 2 eV either way. Silica's is 9.9 eV against a measured 8.9 (Afanas'ev and Stesmans, 2000)."], "quench_ps": 13.8, "partly_crystallised": true, "density_g_cm3": 6.945, "optical_permittivity_zz": 4.122, "gap_ev": {"r2scan": 3.822, "hse06": 4.837, "dielectric_dependent_pbe0": 5.51, "dielectric_dependent_pbe0_with_vibrations": 5.441}, "cations": {"Er": {"anions_around": 5.727, "median_bond_angstrom": 2.247}, "La": {"anions_around": 6.48, "median_bond_angstrom": 2.447}}, "largest_force_left_ev_angstrom": 0.041, "structure_from_learned_potential": {"lattice_angstrom": [[11.396, 0.0, 0.0], [0.0, 11.396, 0.0], [0.0, 0.0, 11.396]], "sites_fractional": [["O", 0.8991, 0.2344, 0.6169], ["Er", 0.2801, 0.879, 0.1113], ["O", 0.4633, 0.3556, 0.7824], ["O", 0.9371, 0.6959, 0.3488], ["La", 0.8094, 0.6529, 0.8762], ["La", 0.0084, 0.8635, 0.7038], ["O", 0.6725, 0.023, 0.6471], ["O", 0.2871, 0.1453, 0.7624], ["Er", 0.5439, 0.6976, 0.0399], ["La", 0.1689, 0.1059, 0.9312], ["La", 0.0269, 0.3781, 0.0368], ["La", 0.3661, 0.4357, 0.1134], ["O", 0.0344, 0.0452, 0.7782], ["O", 0.0879, 0.7943, 0.1327], ["La", 0.5974, 0.2661, 0.2861], ["La", 0.5738, 0.8526, 0.554], ["O", 0.2392, 0.8794, 0.9177], ["Er", 0.9268, 0.8929, 0.0393], ["O", 0.4654, 0.5357, 0.9605], ["O", 0.4663, 0.8696, 0.3838], ["O", 0.7041, 0.5542, 0.0253], ["O", 0.0166, 0.2456, 0.2226], ["Er", 0.3002, 0.9528, 0.4569], ["O", 0.0574, 0.2892, 0.8384], ["O", 0.9831, 0.5321, 0.8971], ["La", 0.2443, 0.6692, 0.5955], ["Er", 0.277, 0.3517, 0.8114], ["O", 0.6069, 0.7396, 0.8622], ["O", 0.7719, 0.7786, 0.0787], ["La", 0.2108, 0.1667, 0.2424], ["O", 0.7976, 0.2049, 0.3465], ["Er", 0.7421, 0.3611, 0.6353], ["Er", 0.6748, 0.9162, 0.8147], ["O", 0.3793, 0.2698, 0.2845], ["La", 0.149, 0.6664, 0.9412], ["O", 0.4289, 0.0025, 0.5926], ["O", 0.2103, 0.9645, 0.2799], ["La", 0.0283, 0.4601, 0.7056], ["O", 0.2306, 0.1432, 0.4537], ["O", 0.4127, 0.7589, 0.6878], ["O", 0.588, 0.3266, 0.5195], ["O", 0.5065, 0.0159, 0.8396], ["La", 0.6405, 0.3805, 0.9389], ["La", 0.9269, 0.3684, 0.3689], ["O", 0.2411, 0.3025, 0.0039], ["O", 0.8783, 0.9626, 0.2233], ["O", 0.738, 0.8799, 0.4333], ["O", 0.9522, 0.4877, 0.204], ["O", 0.9971, 0.0801, 0.0326], ["La", 0.7849, 0.6032, 0.2026], ["O", 0.2229, 0.5443, 0.7847], ["La", 0.8104, 0.0675, 0.5026], ["La", 0.3046, 0.3693, 0.4579], ["O", 0.1344, 0.4429, 0.3881], ["O", 0.4965, 0.8896, 0.096], ["O", 0.0342, 0.6637, 0.6336], ["O", 0.6916, 0.245, 0.782], ["O", 0.418, 0.507, 0.3147], ["O", 0.3478, 0.6951, 0.1299], ["Er", 0.8574, 0.1465, 0.1614], ["La", 0.8385, 0.6799, 0.5314], ["O", 0.8256, 0.2804, 0.0173], ["O", 0.1878, 0.3482, 0.6314], ["La", 0.8743, 0.1655, 0.8469], ["Er", 0.3447, 0.9264, 0.7576], ["Er", 0.5677, 0.5084, 0.4396], ["La", 0.1125, 0.1549, 0.6219], ["O", 0.8736, 0.4781, 0.552], ["La", 0.6676, 0.8925, 0.2372], ["O", 0.981, 0.7806, 0.8928], ["O", 0.2077, 0.8852, 0.6207], ["O", 0.7066, 0.5012, 0.7649], ["La", 0.5109, 0.1693, 0.6876], ["O", 0.8029, 0.8023, 0.7038], ["O", 0.6328, 0.6459, 0.5469], ["La", 0.505, 0.0865, 0.0356], ["O", 0.6499, 0.0941, 0.1856], ["O", 0.31, 0.0689, 0.0834], ["O", 0.4006, 0.5314, 0.5582], ["O", 0.9896, 0.9815, 0.5158], ["Er", 0.4092, 0.7006, 0.3053], ["O", 0.2362, 0.7395, 0.3984], ["La", 0.0244, 0.8818, 0.3329], ["O", 0.7848, 1.0, 0.9374], ["O", 0.1694, 0.5235, 0.087], ["La", 0.5034, 0.5781, 0.7468], ["O", 0.5318, 0.2987, 0.0904], ["O", 0.5938, 0.6858, 0.2418], ["La", 0.1141, 0.6059, 0.2646], ["O", 0.7131, 0.446, 0.3231]]}, "structure_after_r2scan": {"lattice_angstrom": [[11.089, 0.005, 0.075], [0.005, 11.583, -0.012], [0.075, -0.012, 11.498]], "sites_fractional": [["O", 0.8991, 0.2359, 0.618], ["Er", 0.2812, 0.8804, 0.1123], ["O", 0.4633, 0.3572, 0.7874], ["O", 0.9348, 0.6944, 0.3478], ["La", 0.8086, 0.6563, 0.8772], ["La", 0.0029, 0.8654, 0.7033], ["O", 0.6769, 0.0219, 0.6504], ["O", 0.2897, 0.1556, 0.7626], ["Er", 0.5403, 0.6996, 0.0416], ["La", 0.1748, 0.1064, 0.9314], ["La", 0.0271, 0.3792, 0.0368], ["La", 0.3653, 0.434, 0.1153], ["O", 0.039, 0.0435, 0.7771], ["O", 0.0882, 0.7987, 0.1308], ["La", 0.5985, 0.2686, 0.281], ["La", 0.5796, 0.8533, 0.5503], ["O", 0.246, 0.8799, 0.9208], ["Er", 0.9301, 0.8932, 0.036], ["O", 0.4576, 0.5429, 0.9646], ["O", 0.4637, 0.87, 0.3853], ["O", 0.6997, 0.5581, 0.0251], ["O", 0.0217, 0.2449, 0.2206], ["Er", 0.296, 0.948, 0.4607], ["O", 0.0556, 0.2894, 0.8398], ["O", 0.9825, 0.5322, 0.8992], ["La", 0.2424, 0.6665, 0.5934], ["Er", 0.2747, 0.3523, 0.8118], ["O", 0.6036, 0.7407, 0.8669], ["O", 0.7801, 0.7784, 0.0795], ["La", 0.2135, 0.1602, 0.2488], ["O", 0.7996, 0.2058, 0.3429], ["Er", 0.7393, 0.357, 0.6386], ["Er", 0.6704, 0.9107, 0.8101], ["O", 0.3775, 0.2781, 0.2845], ["La", 0.1532, 0.6658, 0.9401], ["O", 0.425, 0.9976, 0.5952], ["O", 0.2116, 0.9598, 0.2836], ["La", 0.0234, 0.4578, 0.7091], ["O", 0.2385, 0.1388, 0.4565], ["O", 0.413, 0.7564, 0.6897], ["O", 0.5885, 0.3235, 0.5234], ["O", 0.503, 0.0113, 0.8373], ["La", 0.6427, 0.3824, 0.9382], ["La", 0.9257, 0.371, 0.3669], ["O", 0.2434, 0.3038, 0.0008], ["O", 0.8807, 0.9671, 0.2141], ["O", 0.743, 0.8913, 0.4275], ["O", 0.9528, 0.4871, 0.2042], ["O", 0.9947, 0.0794, 0.028], ["La", 0.782, 0.6035, 0.2019], ["O", 0.2306, 0.5428, 0.7862], ["La", 0.8116, 0.0734, 0.5012], ["La", 0.3023, 0.3712, 0.4598], ["O", 0.1331, 0.4515, 0.3909], ["O", 0.4966, 0.8915, 0.092], ["O", 0.0309, 0.6611, 0.6414], ["O", 0.6911, 0.2458, 0.7844], ["O", 0.42, 0.5144, 0.3216], ["O", 0.346, 0.7018, 0.1387], ["Er", 0.862, 0.1473, 0.1614], ["La", 0.8405, 0.6697, 0.5327], ["O", 0.8231, 0.2751, 0.0202], ["O", 0.1862, 0.3498, 0.6337], ["La", 0.8724, 0.1602, 0.8496], ["Er", 0.3452, 0.9166, 0.7561], ["Er", 0.5646, 0.5018, 0.4476], ["La", 0.1144, 0.1559, 0.6235], ["O", 0.869, 0.4725, 0.5511], ["La", 0.6684, 0.895, 0.2328], ["O", 0.9831, 0.7821, 0.8904], ["O", 0.2066, 0.878, 0.6239], ["O", 0.7093, 0.501, 0.7606], ["La", 0.5062, 0.1653, 0.6918], ["O", 0.7943, 0.7979, 0.6978], ["O", 0.6306, 0.6507, 0.525], ["La", 0.51, 0.0844, 0.0317], ["O", 0.6523, 0.0955, 0.1812], ["O", 0.3103, 0.0676, 0.0873], ["O", 0.4012, 0.5251, 0.5655], ["O", 0.9957, 0.9876, 0.5126], ["Er", 0.4131, 0.7027, 0.3079], ["O", 0.2355, 0.7385, 0.4012], ["La", 0.0173, 0.8811, 0.3307], ["O", 0.7857, 0.9873, 0.9262], ["O", 0.1722, 0.5257, 0.0846], ["La", 0.4947, 0.5764, 0.7561], ["O", 0.532, 0.2987, 0.0868], ["O", 0.5926, 0.6959, 0.2317], ["La", 0.1175, 0.6091, 0.2625], ["O", 0.7073, 0.4462, 0.3216]]}, "run_times": ["r²SCAN and HSE06 on the channel's crystal in our DFT code (8 atoms): 279 s on 16 vCPUs (AMD EPYC).", "melt, quench and vibrations of the glass with PET-MAD, 6 runs (90 atoms): 1,551 to 2,397 s each on 4 vCPUs (AMD EPYC).", "r²SCAN relaxation of the glass in our DFT code, 6 runs (90 atoms): 178 to 2,079 s each on 16 vCPUs (AMD EPYC, Intel Xeon).", "levels of the glass in our DFT code, once with HSE06 and twice with dielectric-dependent PBE0, 6 runs (90 atoms): 244 to 489 s each on 16 vCPUs (AMD EPYC, Intel Xeon).", "melt and quench of the insulator on the channel with PET-MAD, 10 runs (225 atoms): 413 to 1,652 s each on 16 vCPUs (AMD EPYC, Intel Xeon).", "r²SCAN relaxation of the stack in our DFT code, 10 runs (225 atoms): 401 to 1,061 s each on 16 vCPUs (Intel Xeon)."]}